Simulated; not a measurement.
{"formula": "WMoSe4", "space_group": "Cmm2", "property": "Raman spectrum", "method": {"name": "harmonic modes at Γ, from force constants by displacements in r²SCAN+rVV10, and Born charges and Raman tensors by perturbation theory in r²SCAN, with Placzek's formula for a powder's areas at 532 nm and 300 K, off resonance", "program": "The DFT code, with our own scripts for the modes, their symmetries and their areas", "known_error": "In our tests on 40 insulators, half of 110 measured Raman lines were met within 1.4%, and nine in ten within 7%; the line of largest area was the one that is measured strongest in 8 of 10 crystals (whose spectra we took from memory), and no efficiency was set against a measured one."}, "notes": ["Strongest means of largest area. Widths aren't calculated, and a narrow line may stand taller.", "Only a few kinds of bond are examined in naming a mode's motion, so it may also stretch others.", "Polar modes are given at their transverse frequencies, with only the Raman area that is scattered within about 15 cm⁻¹ of those. Their longitudinal and oblique waves scatter at other frequencies, and are left out of the lines, the total and the shares.", "Wavevectors q are in the reciprocal axes of the conventional cell. After ≡ comes the shortest equivalent one.", "The values leave out spin–orbit coupling."], "caution": "Some of these results are doubtful; see the notes after them.", "values": {"lines_allowed_by_symmetry": 15, "strongest_line_cm-1": 251, "strongest_line_percent_of_area": 70, "strongest_line_efficiency_1e-9_per_cm_per_sr": 2800, "total_efficiency_1e-9_per_cm_per_sr": 4100, "lines": [{"frequency_cm-1": 104, "symmetry": "B1", "area_percent_of_strongest": "<1", "kinetic_energy_and_motion": "Se 60%, W 22%, Mo 18%"}, {"frequency_cm-1": 126, "symmetry": "B2", "area_percent_of_strongest": "<1", "kinetic_energy_and_motion": "Se 57%, W 24%, Mo 19%"}, {"frequency_cm-1": 148, "symmetry": "A1", "area_percent_of_strongest": 1, "kinetic_energy_and_motion": "Se 44%, W 33%, Mo 23%"}, {"frequency_cm-1": 171, "symmetry": "B2", "area_percent_of_strongest": "<1", "kinetic_energy_and_motion": "Se 100%"}, {"frequency_cm-1": 174, "symmetry": "A2", "area_percent_of_strongest": 2, "kinetic_energy_and_motion": "Se 100%"}, {"frequency_cm-1": 192, "symmetry": "A2", "area_percent_of_strongest": "<1", "kinetic_energy_and_motion": "Se 100%"}, {"frequency_cm-1": 206, "symmetry": "B2", "area_percent_of_strongest": "<1", "kinetic_energy_and_motion": "Se 99%"}, {"frequency_cm-1": 227, "symmetry": "A1", "area_percent_of_strongest": 3, "kinetic_energy_and_motion": "Se 99%"}, {"frequency_cm-1": 242, "symmetry": "B1", "area_percent_of_strongest": 13, "kinetic_energy_and_motion": "Se 52%, W 47%; stretches W–Se"}, {"frequency_cm-1": 251, "symmetry": "A1", "area_percent_of_strongest": 100, "kinetic_energy_and_motion": "Se 100%; stretches W–Se"}, {"frequency_cm-1": 258, "symmetry": "A1", "area_percent_of_strongest": 6, "kinetic_energy_and_motion": "Se 62%, W 35%; stretches W–Se"}, {"frequency_cm-1": 268, "symmetry": "B2", "area_percent_of_strongest": "<1", "kinetic_energy_and_motion": "Se 52%, W 38%; stretches W–Se"}, {"frequency_cm-1": 287, "symmetry": "B1", "area_percent_of_strongest": 5, "kinetic_energy_and_motion": "Mo 66%, Se 34%; stretches Mo–Se"}, {"frequency_cm-1": 293, "symmetry": "A1", "area_percent_of_strongest": 13, "kinetic_energy_and_motion": "Mo 58%, Se 42%; stretches Mo–Se"}, {"frequency_cm-1": 341, "symmetry": "B2", "area_percent_of_strongest": "<1", "kinetic_energy_and_motion": "Mo 55%, Se 39%; stretches Mo–Se"}], "optical_modes_by_where_symmetry_allows_them": {"Raman": "2A2", "Raman and infrared": "5A1 + 3B1 + 5B2"}, "mean_electronic_permittivity": 12.0}, "structure": {"cell": {"a": 3.311, "b": 13.329, "c": 5.713}, "sites": [["W", "2a", 0, 0, 0], ["Mo", "2b", 0, 0.5, 0.4978], ["Se", "4e", 0, 0.1247, 0.3323], ["Se", "4e", 0, 0.3756, 0.8327]], "relaxed_in": "r²SCAN+rVV10", "starting_structure": "a calculated one from the Open Quantum Materials Database"}, "ground_state": {"method": "r²SCAN+rVV10", "program": "dft", "energy_above_hull_meV_per_atom": 6, "magnetic_order": "none"}, "notes_on_the_results": {"notes": ["In the vibration at 251 cm⁻¹, with the largest move of an atom taken as 0.1 Å, the first-order changes of length include +0.06 to +0.08 Å for W–Se (2.52 to 2.53 Å long) and +0.05 to +0.06 Å for Mo–Se (2.53 Å long).", "For the three strongest lines, the sites with at least 15% of the kinetic energy are: Se1 (55%) and Se2 (45%) in the A1 line at 251 cm⁻¹; Se2 (52%) and W (47%) in the B1 line at 242 cm⁻¹; Mo (58%), Se1 (21%) and Se2 (21%) in the A1 line at 293 cm⁻¹. An element's sites are numbered in the structure's order.", "With a least direct gap of only 1.50 eV in r²SCAN+rVV10, the Raman strengths are rough, and in our test a gap of 1.2 eV gave ZnO the wrong strongest line. They grow fast as a gap narrows, so any error in the gap shows in them, and a laser of 2.33 eV that is near the real gap, or above it, gives other strengths, by resonance.", "Its harmonic spectrum, by frozen waves, has a mode of 16i cm⁻¹ at the zone-boundary point q = (1, 0, 0) ≡ (0, 1, 0), so the crystal may distort at 0 K, and all of this is for the undistorted structure.", "The remaining notes are on the crystal's structure and ground state.", "Another structure of this formula, one from the Materials Project in space group P-6m2, lies 5 meV per atom below the crystal.", "At its size, the gap in r²SCAN+rVV10 is typically 20 to 40% too narrow, by our tests, and can be under half the real one."]}, "run_times": {"this_property": ["r²SCAN+rVV10 finite-difference Γ-point phonons with their ground state (6 atoms, 144 k-points): 41 s on 16 vCPUs (AMD EPYC).", "r²SCAN DFPT permittivity and Born charges with their ground state (6 atoms, 144 k-points, further k-points of its own for the field's response): 24 s on 16 vCPUs (AMD EPYC).", "r²SCAN DFPT Raman tensors and χ⁽²⁾ with their ground state (6 atoms, 196 k-points, 847-point k-mesh for the density and further k-points of its own for the field's response): 2.7 min on 16 vCPUs (AMD EPYC).", "Together these used 61 vCPU-minutes."]}}